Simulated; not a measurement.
{"formula": "Mg6ZnVO8", "space_group": "P4/mmm", "property": "infrared spectrum", "method": {"name": "r²SCAN+U (U = 1 eV on V), from the harmonic vibrations at Γ and the Born charges, with those charges from Berry phases, and with the electronic permittivity in HSE06", "program": "dft", "known_error": "In our tests of r²SCAN on 200 measured infrared and Raman lines of 41 crystals, half of the frequencies were within 1.6% and nine in ten within 7%, soft ones worst, but no intensity was compared with a measurement; none of those tests was on a magnet."}, "notes": ["In our tests HSE06's electronic permittivity was 5% below the measured one in MnO, and 7 to 25% below PBEsol+U's in four oxides.", "By symmetry, the optical modes are 3A1g + B1g + 4Eg, seen in Raman spectra alone; 8A2u + 11Eu, seen in infrared spectra alone; and 3B2u, seen in neither.", "Only a few kinds of bond are examined in naming a mode's motion, so it may also stretch others.", "The lines are at their harmonic, transverse frequencies. Stability away from Γ wasn't calculated. Intensities are areas, averaged over directions and for a mole of the formula as it's written. A relative one has the largest as 100, and is null where symmetry forbids the line. Brackets give the direction of the field that is absorbed. Only the main shares of the kinetic energy are given.", "The remaining notes are on the crystal's structure and ground state.", "In our tests on oxides, the gap in r²SCAN with a U missed measured ones by 0.5 eV on average, and was about as often too wide as too narrow.", "r²SCAN+U can choose the wrong magnetic order, or give one to a crystal that really has none."], "values": {"infrared_active_lines": 19, "strongest_line_cm-1": 374, "its_intensity_km_per_mol": 5055, "total_intensity_km_per_mol": 9607, "highest_polar_longitudinal_frequency_cm-1": 708, "lines": [{"frequency_cm-1": 159, "symmetry": "Eu (⊥ c)", "relative_intensity": 0, "raman_active": false, "kinetic_energy": "Zn 63%, Mg 21%"}, {"frequency_cm-1": 184, "symmetry": "A2u (∥ c)", "relative_intensity": 2, "raman_active": false, "kinetic_energy": "Zn 74%"}, {"frequency_cm-1": 206, "symmetry": "Eg", "relative_intensity": null, "raman_active": true, "kinetic_energy": "Mg 71%, O 29%"}, {"frequency_cm-1": 207, "symmetry": "Eu (⊥ c)", "relative_intensity": 3, "raman_active": false, "kinetic_energy": "V 51%, O 21%"}, {"frequency_cm-1": 272, "symmetry": "Eu (⊥ c)", "relative_intensity": 0, "raman_active": false, "kinetic_energy": "Mg 78%, O 17%"}, {"frequency_cm-1": 278, "symmetry": "B2u", "relative_intensity": null, "raman_active": false, "kinetic_energy": "Mg 82%, O 18%"}, {"frequency_cm-1": 280, "symmetry": "A2u (∥ c)", "relative_intensity": 0, "raman_active": false, "kinetic_energy": "V 45%, Mg 27%, O 22%"}, {"frequency_cm-1": 318, "symmetry": "Eu (⊥ c)", "relative_intensity": 3, "raman_active": false, "kinetic_energy": "Mg 83%"}, {"frequency_cm-1": 324, "symmetry": "A1g", "relative_intensity": null, "raman_active": true, "kinetic_energy": "Mg 73%, O 27%"}, {"frequency_cm-1": 334, "symmetry": "B1g", "relative_intensity": null, "raman_active": true, "kinetic_energy": "Mg 100%"}, {"frequency_cm-1": 337, "symmetry": "A2u (∥ c)", "relative_intensity": 1, "raman_active": false, "kinetic_energy": "Mg 77%"}, {"frequency_cm-1": 365, "symmetry": "Eg", "relative_intensity": null, "raman_active": true, "kinetic_energy": "Mg 99%"}, {"frequency_cm-1": 374, "symmetry": "Eu (⊥ c)", "relative_intensity": 100, "raman_active": false, "kinetic_energy": "O 63%, Mg 35%", "motion": "stretches Mg–O"}, {"frequency_cm-1": 378, "symmetry": "A2u (∥ c)", "relative_intensity": 12, "raman_active": false, "kinetic_energy": "Mg 46%, O 45%", "motion": "stretches Mg–O"}, {"frequency_cm-1": 395, "symmetry": "A2u (∥ c)", "relative_intensity": 35, "raman_active": false, "kinetic_energy": "Mg 67%, O 33%", "motion": "stretches Mg–O"}, {"frequency_cm-1": 395, "symmetry": "Eg", "relative_intensity": null, "raman_active": true, "kinetic_energy": "O 70%, Mg 30%", "motion": "stretches Mg–O"}, {"frequency_cm-1": 397, "symmetry": "Eu (⊥ c)", "relative_intensity": 2, "raman_active": false, "kinetic_energy": "Mg 59%, O 40%", "motion": "stretches Mg–O"}, {"frequency_cm-1": 403, "symmetry": "Eu (⊥ c)", "relative_intensity": 0, "raman_active": false, "kinetic_energy": "Mg 53%, O 45%", "motion": "stretches Mg–O"}, {"frequency_cm-1": 415, "symmetry": "B2u", "relative_intensity": null, "raman_active": false, "kinetic_energy": "O 90%", "motion": "stretches Mg–O"}, {"frequency_cm-1": 425, "symmetry": "Eu (⊥ c)", "relative_intensity": 0, "raman_active": false, "kinetic_energy": "O 86%", "motion": "stretches Mg–O"}, {"frequency_cm-1": 443, "symmetry": "B2u", "relative_intensity": null, "raman_active": false, "kinetic_energy": "O 93%", "motion": "stretches Mg–O"}, {"frequency_cm-1": 452, "symmetry": "Eu (⊥ c)", "relative_intensity": 1, "raman_active": false, "kinetic_energy": "O 94%", "motion": "stretches Mg–O"}, {"frequency_cm-1": 470, "symmetry": "A1g", "relative_intensity": null, "raman_active": true, "kinetic_energy": "O 97%"}, {"frequency_cm-1": 472, "symmetry": "A2u (∥ c)", "relative_intensity": 6, "raman_active": false, "kinetic_energy": "O 81%", "motion": "stretches Mg–O"}, {"frequency_cm-1": 476, "symmetry": "Eg", "relative_intensity": null, "raman_active": true, "kinetic_energy": "O 99%", "motion": "stretches Mg–O"}, {"frequency_cm-1": 506, "symmetry": "A2u (∥ c)", "relative_intensity": 8, "raman_active": false, "kinetic_energy": "O 83%, Mg 17%", "motion": "stretches Mg–O"}, {"frequency_cm-1": 519, "symmetry": "Eu (⊥ c)", "relative_intensity": 13, "raman_active": false, "kinetic_energy": "O 81%, V 19%", "motion": "stretches V–O"}, {"frequency_cm-1": 531, "symmetry": "Eu (⊥ c)", "relative_intensity": 3, "raman_active": false, "kinetic_energy": "O 96%"}, {"frequency_cm-1": 589, "symmetry": "A2u (∥ c)", "relative_intensity": 0, "raman_active": false, "kinetic_energy": "O 82%"}, {"frequency_cm-1": 634, "symmetry": "A1g", "relative_intensity": null, "raman_active": true, "kinetic_energy": "O 76%, Mg 24%"}]}, "structure": {"cell": {"a": 4.236, "c": 8.457}, "sites": [["Mg", "1a", 0, 0, 0], ["Mg", "1c", 0.5, 0.5, 0], ["Mg", "4i", 0, 0.5, 0.2493], ["Zn", "1b", 0, 0, 0.5], ["V", "1d", 0.5, 0.5, 0.5], ["O", "2e", 0, 0.5, 0.5], ["O", "2f", 0, 0.5, 0], ["O", "2g", 0, 0, 0.2476], ["O", "2h", 0.5, 0.5, 0.2452]], "relaxed_in": "r²SCAN+U (U = 1 eV on V)", "starting_structure": "a calculated one from the Materials Project"}, "ground_state": {"method": "r²SCAN+U", "program": "dft", "energy_above_hull_meV_per_atom": 54, "magnetic_order": "antiferromagnetic"}, "notes_on_the_results": {"notes": ["The Born charges, as means over directions and each element's atoms, are 2.04 for Mg, 2.31 for Zn, 1.77 for V and −2.04 for O. A line's dipole needn't follow from the mean Born charges, since their principal values run from −2.58 to −1.44 for O."]}, "run_times": {"this_property": ["r²SCAN+U finite-difference Γ-point phonons with their ground state (32 atoms, 64 k-points, spin-polarised): 14 min on 16 vCPUs (Intel Xeon).", "r²SCAN+U single point with Berry-phase polarisation, 22 runs (32 atoms, 100 k-points, spin-polarised): 19 s to 1.7 min each on 16 vCPUs (Intel Xeon), summing to 16 min.", "HSE06 single point (32 atoms, 3×3×3 k-mesh, spin-polarised): 59 s on 16 vCPUs (Intel Xeon).", "HSE06 DFPT permittivity and Born charges with their ground state (32 atoms, 3×3×3 k-mesh, further k-points of its own for the field's response, spin-polarised): 5.7 min on 32 vCPUs (Intel Xeon).", "Together these used 11 vCPU-hours."]}}